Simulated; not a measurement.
{"material": "amorphous SiO₂/largely crystalline HfO₂ with an oxide layer of 50% Mg and 50% W, at 3.6×10¹⁴ cations/cm²", "family": "thinner and thicker dipole layers between amorphous silica and largely crystalline hafnia", "design": {"dopant": "Mg", "codopant": "W", "share": 50, "cations": 4}, "added_cations_1e14_per_cm2": {"Mg": 1.81, "W": 1.81}, "method": "Learned potentials made this structure. NEP89 quenched the two films, and PET-MAD relaxed them, and then, with every mass set to 25 u, melted the middle of the stack at 5000 K, held it at 3200 K for 4.5 ps, cooled it to 1400 K in 9 ps and then to 100 K, and relaxed it. r²SCAN at 500 eV (PAW, Γ point, dipole correction) then relaxed it for up to 12 steps, towards 0.12 eV/Å. Atoms tagged 0 stayed where the potentials put them, and those tagged 2 moved as one body. The undoped stacks' and crystalline oxides' values were calculated beforehand in the DFT code, with the same PAW files. A threshold shift is the vacuum step of a blank, which is the same stack with a layer of HfO₂, less this stack's. The blank's layer has as many cations as this one. What HSE06 adds to the blank is taken from a blank with eight. No cell was tested for whether bonds still join the silica to the hafnia.", "check_against_measurements": "At this dose the method failed its check. With La, Al and Y, mean shifts from the blank were 0.165 V off, where predicting no shift gives 0.166, though the three came out in the measured order. From the stack with no layer, which wasn't the check's zero, they were 0.05 V off. The measured values were interpolated or scaled from other doses, and the other elements and quantities are unchecked at this one. Measured with Mg alone, in other stacks: −0.2 V (Ritzenthaler et al., ICICDT 2015) and −0.5 V (Sato et al., VLSI Symposium 2008), both at unknown doses. No measured shift was compared for W.", "limits": "There is no silicon channel, gate metal or fixed charge, and the layer was put at the interface by hand. The potentials have no explicit long-range electrostatics. PET-MAD's energies favour large dipoles more than r²SCAN's do, so it probably exaggerates differences between layers. The slab's free faces can set its gap. The melt's height is fixed by an assumed volume for each oxide, which the added thickness mostly repeats.", "note": "This is one small glass. Its step scatters from glass to glass by 0.6 to 1.2 V, depending on the layer, so only the mean of many is a prediction. A state's shares are as the DFT code divides it among the atoms, and another division would give other shares.", "zero_of_the_shifts": "The blank only adds HfO₂ to HfO₂, which should shift nothing, yet its vacuum step lies 0.21 ± 0.05 V from that of the stack with no layer, for an unknown cause. So the zero of these shifts is unsure by about that much, and those from the blank were mostly more negative than the measured ones.", "threshold_shift_of_all_cells_V": {"mean": -0.209, "standard_error": 0.069, "cells": 128, "mean_from_the_stack_with_no_layer": 0.004}, "r2SCAN": {"vacuum_step_hafnia_less_silica_eV": -1.183, "slab_gap_eV": 2.962, "highest_filled_state_shares": {"O": 0.93, "Si": 0.0, "Hf": 0.06, "Mg": 0.0, "W": 0.01}, "lowest_empty_state_shares": {"O": 0.39, "Si": 0.0, "Hf": 0.07, "Mg": 0.01, "W": 0.52}, "threshold_shift_V": -0.191, "largest_force_left_eV_per_angstrom": 0.572, "dopants": {"Mg": {"effective_coordination_number": 4.87, "oxygen_bond_angstrom": 2.036, "share_of_its_oxygens_on_Si": 0.1, "share_of_its_oxygens_on_Hf": 0.8}, "W": {"effective_coordination_number": 4.44, "oxygen_bond_angstrom": 1.838, "share_of_its_oxygens_on_Si": 0.0, "share_of_its_oxygens_on_Hf": 0.8}}, "Si_O_Si_bridges": 47, "oxygens_on_one_Si": 2, "O_O_bonds": 0}, "structure_from_the_learned_potentials": {"cell_angstrom": [10.5, 10.5, 28.0], "elements": "O O O O Si O Si O O O O O Si O O Si Si Si O Si Si O O O Si O Si O O Si O O O Si O O O O O Si Si O O Si O O O O O Si Si O O O O O O Si Si O Si O O O Si Si O O Si O O Si O Hf Hf O O O O O O O O O O O O Hf O O Hf Hf O O O Hf Hf O O Hf O Hf Hf O Hf Hf Hf Hf O O Hf O Hf O O O O O O O O O O Hf O O O O Hf Hf Hf Hf O O O O Hf O Hf O O Hf O O O Mg O Mg W O O W O O O O", "tags": "010011110010000101000110111100010010000011101100100010111111000110101101212112222211122112221222111211121121112222121111211121222112122222212111111111111111", "positions_angstrom": [[7.958, 3.794, 7.656], [6.261, 8.624, 9.985], [5.118, 6.359, 5.356], [9.864, 5.05, 6.106], [3.022, 9.498, 9.677], [0.952, 2.707, 9.873], [3.237, 3.835, 11.067], [5.923, 10.184, 11.94], [9.252, 0.925, 7.808], [0.346, 1.408, 5.675], [4.715, 4.121, 11.603], [6.62, 9.999, 7.67], [1.799, 3.466, 8.619], [5.679, 4.941, 7.445], [5.818, 0.955, 5.497], [10.192, 7.528, 12.206], [1.825, 1.175, 6.352], [5.404, 8.728, 11.368], [1.164, 7.209, 6.563], [4.845, 2.131, 6.048], [5.746, 4.946, 5.812], [6.424, 3.652, 9.713], [6.646, 2.27, 11.883], [1.703, 10.051, 6.358], [1.57, 1.591, 10.912], [1.244, 0.292, 15.109], [7.416, 6.542, 11.667], [7.138, 4.955, 11.912], [5.318, 7.782, 7.686], [0.31, 5.913, 7.137], [3.46, 8.271, 6.011], [2.813, 2.358, 11.642], [8.858, 8.914, 8.837], [5.643, 9.071, 8.619], [3.781, 8.675, 10.945], [2.117, 8.838, 8.437], [7.311, 4.863, 5.348], [4.976, 3.59, 5.296], [1.847, 2.175, 7.64], [2.095, 8.552, 6.838], [9.224, 7.423, 9.41], [10.384, 9.121, 12.55], [7.549, 0.612, 9.956], [9.296, 1.217, 6.178], [8.671, 7.058, 12.573], [3.168, 3.867, 9.423], [4.357, 10.012, 8.937], [9.771, 6.56, 8.163], [7.942, 6.69, 10.112], [6.4, 3.652, 8.129], [5.002, 7.804, 6.086], [8.697, 2.614, 5.602], [10.37, 7.454, 10.58], [8.28, 0.032, 5.629], [10.012, 0.128, 10.285], [8.475, 0.456, 12.405], [2.139, 4.854, 11.665], [8.854, 0.027, 9.126], [7.11, 0.748, 11.54], [0.738, 6.588, 13.001], [6.719, 10.214, 6.033], [3.318, 1.574, 5.774], [5.481, 2.404, 7.558], [0.618, 1.206, 12.224], [9.966, 0.052, 11.919], [8.514, 4.124, 6.16], [2.172, 0.226, 10.273], [6.064, 8.851, 5.408], [6.255, 3.739, 11.305], [6.061, 7.403, 12.074], [1.253, 4.799, 7.87], [1.89, 5.431, 13.165], [6.221, 2.48, 20.88], [8.626, 9.485, 18.516], [7.686, 2.478, 22.273], [4.59, 5.953, 17.008], [9.751, 4.193, 18.965], [0.968, 5.98, 20.883], [0.968, 9.485, 20.88], [0.971, 2.484, 20.89], [8.944, 9.494, 20.682], [3.732, 7.734, 22.639], [3.503, 1.061, 14.497], [2.182, 4.191, 18.338], [10.197, 7.725, 19.019], [6.538, 4.226, 22.702], [3.695, 9.495, 20.684], [0.729, 0.754, 17.13], [4.375, 10.057, 16.692], [3.73, 4.232, 22.65], [5.108, 7.729, 21.174], [7.69, 5.977, 22.272], [5.581, 7.641, 15.528], [1.293, 7.733, 22.692], [8.946, 2.481, 20.691], [5.102, 0.731, 21.172], [3.742, 6.998, 15.238], [3.853, 8.953, 14.106], [6.984, 9.425, 17.178], [10.352, 0.733, 21.175], [10.134, 0.715, 19.043], [6.189, 7.492, 17.394], [3.46, 9.605, 18.606], [6.543, 7.728, 22.698], [3.31, 5.848, 18.525], [6.07, 0.775, 17.225], [7.69, 9.482, 22.269], [3.468, 2.592, 18.54], [7.523, 0.804, 18.698], [4.853, 0.644, 19.019], [2.44, 5.98, 22.269], [6.218, 9.48, 20.884], [2.439, 2.482, 22.277], [8.978, 4.232, 22.646], [3.324, 5.972, 13.653], [1.286, 0.73, 22.701], [2.045, 8.152, 15.405], [4.758, 4.28, 19.069], [1.572, 2.551, 16.384], [7.384, 3.153, 17.527], [8.977, 0.73, 22.647], [7.707, 7.747, 18.872], [4.802, 2.461, 17.082], [8.92, 6.088, 18.551], [6.535, 0.731, 22.698], [2.176, 5.98, 16.495], [3.728, 0.733, 22.646], [1.29, 4.234, 22.704], [10.355, 7.733, 21.17], [8.881, 2.329, 18.67], [0.912, 7.81, 17.151], [10.354, 4.23, 21.178], [4.857, 7.929, 18.911], [8.945, 5.983, 20.686], [8.982, 7.734, 22.639], [3.698, 5.978, 20.686], [2.439, 9.485, 22.267], [3.695, 2.485, 20.692], [5.102, 4.227, 21.177], [9.52, 1.875, 16.84], [6.219, 5.976, 20.887], [0.88, 4.437, 16.294], [2.348, 7.669, 18.587], [7.222, 1.38, 15.484], [10.179, 6.102, 16.94], [5.781, 4.344, 17.22], [9.512, 3.866, 15.296], [1.821, 2.117, 14.346], [3.031, 10.026, 15.267], [2.045, 9.655, 17.151], [1.468, 4.242, 14.244], [7.959, 3.02, 15.758], [2.276, 0.982, 18.619], [6.69, 4.083, 15.221], [10.016, 9.41, 17.039], [7.244, 5.75, 17.503]]}, "structure_after_r2SCAN": {"cell_angstrom": [10.5, 10.5, 28.0], "elements": "O O O O Si O Si O O O O O Si O O Si Si Si O Si Si O O O Si O Si O O Si O O O Si O O O O O Si Si O O Si O O O O O Si Si O O O O O O Si Si O Si O O O Si Si O O Si O O Si O Hf Hf O O O O O O O O O O O O Hf O O Hf Hf O O O Hf Hf O O Hf O Hf Hf O Hf Hf Hf Hf O O Hf O Hf O O O O O O O O O O Hf O O O O Hf Hf Hf Hf O O O O Hf O Hf O O Hf O O O Mg O Mg W O O W O O O O", "tags": "010011110010000101000110111100010010000011101100100010111111000110101101212112222211122112221222111211121121112222121111211121222112122222212111111111111111", "positions_angstrom": [[7.958, 3.794, 7.656], [6.263, 8.628, 9.98], [5.118, 6.359, 5.356], [9.864, 5.05, 6.106], [3.015, 9.53, 9.68], [0.95, 2.756, 9.865], [3.245, 3.934, 11.034], [5.909, 10.237, 11.866], [9.252, 0.925, 7.808], [0.346, 1.408, 5.675], [4.72, 4.168, 11.603], [6.62, 9.999, 7.67], [1.799, 3.466, 8.619], [5.679, 4.941, 7.445], [5.818, 0.955, 5.497], [10.176, 7.642, 12.168], [1.825, 1.175, 6.352], [5.398, 8.766, 11.358], [1.164, 7.209, 6.563], [4.845, 2.131, 6.048], [5.746, 4.946, 5.812], [6.41, 3.695, 9.704], [6.631, 2.314, 11.851], [1.703, 10.051, 6.358], [1.562, 1.657, 10.93], [1.67, 1.142, 14.788], [7.423, 6.581, 11.668], [7.154, 4.988, 11.903], [5.318, 7.782, 7.686], [0.31, 5.913, 7.137], [3.46, 8.271, 6.011], [2.737, 2.518, 11.705], [8.858, 8.914, 8.837], [5.643, 9.071, 8.619], [3.774, 8.685, 10.927], [2.117, 8.838, 8.437], [7.311, 4.863, 5.348], [4.976, 3.59, 5.296], [1.847, 2.175, 7.64], [2.095, 8.552, 6.838], [9.219, 7.432, 9.401], [10.337, 9.217, 12.534], [7.529, 0.65, 9.908], [9.296, 1.217, 6.178], [8.688, 7.099, 12.56], [3.186, 3.86, 9.4], [4.357, 10.012, 8.937], [9.771, 6.56, 8.163], [7.946, 6.705, 10.113], [6.4, 3.652, 8.129], [5.002, 7.804, 6.086], [8.697, 2.614, 5.602], [10.366, 7.514, 10.555], [8.28, 0.032, 5.629], [9.994, 0.128, 10.245], [8.437, 0.506, 12.355], [2.236, 5.073, 11.569], [8.832, 0.028, 9.11], [7.089, 0.798, 11.488], [0.82, 6.82, 12.934], [6.719, 10.214, 6.033], [3.318, 1.574, 5.774], [5.481, 2.404, 7.558], [0.552, 1.277, 12.143], [9.931, 0.131, 11.873], [8.514, 4.124, 6.16], [2.224, 0.314, 10.272], [6.064, 8.851, 5.408], [6.258, 3.784, 11.293], [6.074, 7.451, 12.075], [1.253, 4.799, 7.87], [2.068, 5.801, 13.014], [6.367, 3.314, 20.494], [8.859, 10.3, 18.098], [7.832, 3.311, 21.886], [4.759, 6.755, 16.685], [9.965, 5.076, 18.668], [1.114, 6.814, 20.497], [1.115, 10.318, 20.494], [1.117, 3.317, 20.503], [9.09, 10.327, 20.296], [3.878, 8.568, 22.253], [4.094, 1.681, 14.31], [2.293, 4.953, 18.129], [10.344, 8.577, 18.618], [6.684, 5.059, 22.316], [3.841, 10.328, 20.297], [1.096, 1.544, 16.883], [4.698, 10.621, 16.362], [3.877, 5.066, 22.263], [5.254, 8.562, 20.787], [7.837, 6.811, 21.885], [5.75, 8.309, 15.083], [1.44, 8.566, 22.306], [9.093, 3.315, 20.304], [5.248, 1.564, 20.786], [3.903, 7.623, 14.895], [3.998, 9.578, 13.709], [7.288, 10.216, 16.701], [10.498, 1.567, 20.788], [10.33, 1.529, 18.637], [6.364, 8.351, 16.959], [3.71, 10.338, 18.252], [6.69, 8.562, 22.312], [3.443, 6.596, 18.178], [6.3, 1.528, 16.793], [7.837, 10.315, 21.882], [3.654, 3.338, 18.073], [7.803, 1.694, 18.142], [5.091, 1.443, 18.594], [2.587, 6.814, 21.882], [6.364, 10.313, 20.497], [2.585, 3.315, 21.891], [9.124, 5.066, 22.26], [3.468, 6.49, 13.374], [1.433, 1.564, 22.315], [2.248, 8.832, 15.085], [4.902, 5.059, 18.668], [2.32, 3.246, 16.323], [7.781, 4.194, 17.156], [9.124, 1.563, 22.261], [7.874, 8.601, 18.477], [5.154, 3.261, 16.714], [9.07, 6.932, 18.179], [6.681, 1.564, 22.312], [2.347, 6.624, 16.21], [3.875, 1.567, 22.259], [1.436, 5.068, 22.318], [10.502, 8.567, 20.784], [9.175, 3.212, 18.285], [1.1, 8.548, 16.784], [10.501, 5.063, 20.792], [5.066, 8.732, 18.553], [9.091, 6.817, 20.3], [9.129, 8.568, 22.253], [3.844, 6.812, 20.3], [2.586, 10.318, 21.881], [3.842, 3.319, 20.305], [5.249, 5.06, 20.791], [10.281, 3.2, 16.599], [6.365, 6.81, 20.501], [1.041, 5.023, 16.166], [2.518, 8.435, 18.226], [7.675, 2.282, 15.235], [10.391, 6.847, 16.633], [5.98, 5.175, 16.903], [9.671, 4.83, 14.82], [2.547, 2.882, 14.305], [3.335, 10.683, 14.933], [2.345, 10.414, 16.762], [1.771, 4.688, 14.188], [8.162, 4.032, 15.364], [2.507, 1.67, 18.391], [6.781, 4.921, 14.806], [10.315, 10.271, 16.662], [7.414, 6.634, 17.074]]}, "run_times": ["melt and quench of 2 cells with the learned potential PET-MAD, 64 runs (156 atoms): 2,168 to 6,032 s each on 4 vCPUs (AMD EPYC, Intel Xeon).", "r²SCAN relaxation, 128 runs (156 atoms): 76 to 901 s each on 16 vCPUs (AMD EPYC, Intel Xeon).", "HSE06 single point, 4 runs (156 atoms): 387 to 695 s each on 16 vCPUs (AMD EPYC)."]}